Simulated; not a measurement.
{"formula": "NaVSi2O6", "space_group": "C2/c", "property": "the elastic constants, and the bulk, shear and Young's moduli", "method": {"name": "small strains, starting from the crystal as relaxed in r²SCAN", "program": "our DFT code", "run_in": "r²SCAN", "as_run": ["Our DFT code strained the relaxed crystal, in r²SCAN."], "in_general": "The cell is strained slightly along each independent direction, its atoms are relaxed, and the elastic constants are read from the stresses, in the ground state's own method and magnetic order. The moduli are Hill's means for a dense polycrystal at 0 K. They say how a perfect crystal gives at first, and nothing of when it yields or breaks. Our DFT code, VASP or ABINIT gives the forces and stresses, and our own scripts fit the constants to them. Outside our DFT code they also relax the atoms, and they correct VASP's stress for its cutoff."}, "notes": ["Our DFT code strained the relaxed crystal, in r²SCAN."], "values": {"bulk_modulus_in_GPa": 125, "shear_modulus_in_GPa": 75, "Young's_modulus_in_GPa": 187}, "structure": {"cell": {"a": 9.655, "b": 8.707, "c": 5.296, "beta": 106.63}, "sites": [["Na", "4e", 0, 0.1989, 0.25], ["V", "4e", 0, 0.5929, 0.25], ["Si", "8f", 0.2078, 0.0912, 0.7585], ["O", "8f", 0.1165, 0.4186, 0.1478], ["O", "8f", 0.1369, 0.2577, 0.6908], ["O", "8f", 0.1473, 0.01, 0.9856]], "relaxed_in": "r²SCAN", "starting_structure": "a measured one from the Crystallography Open Database"}, "notes_on_the_results": {"notes": ["Elastic constants in GPa (atoms relaxed under strains of about 1%, x along a and y in the plane of a and b): C₁₁ = 229, C₁₂ = 93.3, C₁₃ = 55.3, C₂₂ = 210, C₂₃ = 62.7, C₃₃ = 288, C₄₄ = 68.6, C₅₅ = 51.7, C₆₆ = 99.4, C₁₅ = 12.7, C₂₅ = 16.3, C₃₅ = 16.5, C₄₆ = −4.1.", "A polycrystal, by Hill's mean: bulk modulus 125 GPa, shear modulus 74.9 GPa, Young's modulus 187 GPa, Poisson's ratio 0.25."]}, "run_times": {"this_calculation": ["Our DFT code, r²SCAN relaxation in a fixed cell for the elastic constants, 9 runs (20 atoms, 90 k-points, spin-polarised): from 22 s (3 steps) to 1.9 min (6 steps) on 16 vCPUs, summing to 9.8 min."]}}